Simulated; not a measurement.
{"formula": "MgGaAlGe", "space_group": "Pm", "property": "relaxed structure and formation energy", "method": {"name": "r²SCAN", "program": "dft", "known_error": "On alloys and other crystals with few anions or none in our tests, it missed measured formation enthalpies by 0.05 eV per atom and volumes by 1.5% on average. Its competing phases and elements may have used any of our builds. Put on one zero, their energies agreed within 0.13 meV per atom in nine of ten, but about one magnetic run in fifty ended in another state."}, "notes": ["A learned potential took the relaxation's first steps, and DFT finished it. No distortion of lower symmetry was looked for, except any that an order of spins or orbitals brings, so the crystal may be unstable against one.", "The hull is built from a list of measured and predicted phases of these elements, in the same method. Most of those were relaxed by a learned potential and then loosely by DFT, which in a few left the potential's cell as it was.", "The states at the Fermi level are averaged over about 0.1 eV.", "Our list of phases has no other structure of this formula, so none was compared."], "structure": {"cell": {"a": 4.406, "b": 3.213, "c": 5.582, "beta": 110.64}, "sites": [["Mg", "1a", 0, 0, 0], ["Ga", "1a", 0.0727, 0, 0.5152], ["Al", "1b", 0.535, 0.5, 0.4231], ["Ge", "1b", 0.4625, 0.5, 0.9064]], "relaxed_in": "r²SCAN", "before_relaxation": {"source": "a calculated one from the Alexandria database", "space_group": "Pm", "cell": {"a": 4.541, "b": 3.145, "c": 5.719, "beta": 111.86}, "sites": [["Mg", "1a", 0, 0, 0], ["Ga", "1a", 0.0593, 0, 0.5117], ["Al", "1b", 0.525, 0.5, 0.4309], ["Ge", "1b", 0.4669, 0.5, 0.9201]]}}, "values": {"formation_energy_eV_per_atom": 0.033, "energy_above_hull_meV_per_atom": 175, "cohesive_energy_eV_per_atom": 2.97, "band_gap_eV": 0.0, "states_at_fermi_level_per_eV_per_atom": 0.27, "unenhanced_sommerfeld_coefficient_mJ_per_K2_per_mol_of_atoms": 0.65, "density_g_per_cm3": 4.35, "volume_Å3_per_atom": 18.48, "magnetic_order": "none", "dimensions_of_bonding": 3, "is_polar": true, "nearest_neighbours_Å": {"Mg–Ge": 2.75, "Ga–Al": 2.76}, "neighbours": {"Mg": "4 Ge (2 at 2.75 and 2 at 2.78 Å), 2 Ga at 2.78 and 2.83 Å, 2 Al at 3.13 Å and 2 Mg at 3.21 Å", "Ga": "4 Al (2 at 2.76 and 2 at 2.78 Å), 2 Ge at 2.77 Å, 2 Mg at 2.78 and 2.83 Å and 2 Ga at 3.21 Å", "Al": "4 Ga (2 at 2.76 and 2 at 2.78 Å), 2 Ge at 2.79 and 2.83 Å, 2 Mg at 3.13 Å and 2 Al at 3.21 Å", "Ge": "4 Mg (2 at 2.75 and 2 at 2.78 Å), 2 Ga at 2.77 Å and 2 Al at 2.79 and 2.83 Å"}, "shortest_distances_of_other_pairs_Å": {"Ge–Ge": 3.21}, "lowest_mixture_of_other_formulas": [{"formula": "MgAl2Ge2", "space_group": "P-3m1", "share_of_atoms": 0.417, "formation_energy_eV_per_atom": -0.13, "structure_is_from": "the Materials Project"}, {"formula": "Mg2Ge", "space_group": "Fm-3m", "share_of_atoms": 0.25, "formation_energy_eV_per_atom": -0.351, "structure_is_from": "the Materials Project"}, {"formula": "Ga", "share_of_atoms": 0.25}, {"formula": "Al", "share_of_atoms": 0.083}], "energy_above_that_mixture_meV_per_atom": 175}, "notes_on_the_results": {"notes": ["The formation energy is relative to hcp Mg, α-Ga, fcc Al and diamond Ge.", "No moments survive from a start with parallel spins."]}, "run_times": {"relaxation_and_ground_state": ["The learned potential PET-MAD, first guess at the structure, which DFT may not use (4 atoms): 8 s on 4 vCPUs (AMD EPYC).", "r²SCAN single point, 3 runs (4 atoms): from 16 s (420 k-points, light settings) to 22 s (420 k-points, spin-polarised, light settings) on 4 vCPUs (Intel Xeon), summing to 55 s.", "r²SCAN relaxation (4 atoms, 504 k-points, 8 steps): 42 s on 4 vCPUs (Intel Xeon).", "r²SCAN relaxation (4 atoms, 2,688 k-points, 9 steps): 56 s on 16 vCPUs (Intel Xeon).", "r²SCAN single point with band energies (4 atoms, 576 k-points, bands at 745 k-points): 19 s on 16 vCPUs (Intel Xeon).", "Together these used 27 vCPU-minutes."]}}